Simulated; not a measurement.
{"step": "cyclo[CCHCHCHCHCH]* → CHCHCHCHCHC*", "face": "tetragonal MoSi₂(112)", "about": "Part of a network of reactions for the thermal atomic layer deposition of MoSi2 on itself. The slab was cut from the crystal at rev-vdW-DF2's lattice (a = 3.215, c = 7.867 Å), and is 8.3 Å thick, with its lowest 57% of atoms held and Si outermost. In rev-vdW-DF2 it had the lowest surface energy of 19 endings of 9 low-index faces that aren't polar, each in its smallest cell, at chemical potentials midway between those of the film's equilibria with its two neighbouring solids. In rev-vdW-DF2's tests of this slab with Cl, CO and an adatom, a finer k-mesh than the energies' moved an energy of adsorption by up to 0.02 eV (1.8%), a wider cell (where the site was the same) by 0.03 eV (2.3%), and more held layers by 0.09 eV (7.4%), where the percentages are of those energies' mean size. Its outer atoms shift off their symmetric places, in patterns that lie within 0.02 eV a cell of one another. The film is taken to be this form of the crystal, though it may grow in another, or be amorphous.", "method": "Plane-wave PAW DFT in our DFT code. rev-vdW-DF2 made the structures and vibrations, from starts that learned potentials proposed, and r²SCAN+rVV10, optB88-vdW and RPBE are single points on those structures. optB88-vdW is close kin to rev-vdW-DF2, so their agreement shows little, and RPBE has no dispersion, so it binds large fragments too weakly. A star marks what is adsorbed. Each fragment is alone in its cell on a clean face, where a film that grows is crowded and rough. Energies are electronic, with no zero-point energy unless they say so. The slab is Mo24Si60, with its lowest 48 atoms held, in a cell of 1.24 nm² by 27.5 Å, with a dipole correction. Its k-mesh is 2×2 shifted for structures and 3×3 for energies, which are extrapolated from a Gaussian smearing of 0.2 eV. Each energy had a search for lower electronic states. rev-vdW-DF2's also tested for a magnet, and the other methods have spin only where it found one. Wavenumbers are with the slab held still, so by the reduced mass the stretch of a bond to one of its atoms is too low, by up to about half where that atom is much the lighter. Reactants and products are each at their lowest found, and apart, from runs that aren't among those timed here. Atoms count as bonded within 1.22 times the sum of their covalent radii plus 0.1 Å, and hollows of different stacking aren't told apart.", "search": "The learned potential PET-MAD began 18 scans and 40 guesses with the bonds half made, and refined the lowest, which it also tried at 24 other places. Another learned potential climbed from 32 copies of the lowest tops. DFT tried 2 of the lowest paths, and a lower one may exist. Moves between sites and conformers are taken to be faster than the step. One calculator jumped between all these structures, which is the likely cause of any warning on its trajectory's energy.", "known_errors": ["Against 15 barriers of small molecules on Ru, Rh, Ir and NiAl, derived from measurements (three are those of functionals that match molecular beams, one of them RPBE), the mean absolute error was 0.41 eV (46% of the mean size) in rev-vdW-DF2, 0.50 (55%) in r²SCAN+rVV10, 0.35 (39%) in optB88-vdW and 0.16 (18%) in RPBE. On average rev-vdW-DF2 put the 7 from the gas 0.56 eV (77%) too low, the 5 splittings on the surface 0.29 eV (31%) too low and the 3 recombinations 0.28 eV (22%) too high. In rev-vdW-DF2, 29 differences between them of over 0.2 eV (0.87 on average) were 58% off, and 86% had the right sign. So rev-vdW-DF2 missed our pass mark (0.2 eV and 25%, with differences under 50% off and 85% right in sign). RPBE met it. Trends between faces are barely tested. No measured case had a halogen, a precursor or a large ligand, or was on Mo or a silicide.", "A random 162 steps were searched again on PET-MAD alone, about three times as hard and from another seed. In rev-vdW-DF2 its top was over 0.1 eV lower (about 14% of a typical barrier) in 24, and that much higher in 11. Only 10 of the lower ones were converged saddles that lead to the products, and those were at most 0.5 eV lower.", "As a test of the program alone, VASP made r²SCAN+rVV10 single points on the same structures for 1099 steps of smaller fragments without spin. Its barriers differed from our DFT code's by a mean 0.004 eV (0.6% of their mean size), and by at most 0.03."], "outcome": "The top is a saddle that was converged on DFT's forces, with a negative curvature along its mode. DFT relaxations from its two sides gave the structures before and after it. Those could stop at 0.05 eV/Å, so either may be a shelf and no true minimum.", "top_above_the_reactants_eV": {"rev-vdW-DF2": 2.3, "r²SCAN+rVV10": 2.37, "optB88-vdW": 2.38, "RPBE": 2.84, "range": "0.54 eV, 22% of their mean size (0.08 eV without RPBE)"}, "reaction_energy_eV": {"rev-vdW-DF2": 0.72, "r²SCAN+rVV10": 0.7, "optB88-vdW": 0.75, "RPBE": 1.23, "range": "0.53 eV, 62% of their mean size (0.05 eV without RPBE)", "signs": "agree"}, "rates": {"about": "By transition-state theory, at kT/h over the highest in free energy of the top and the two sides, with no tunnelling, diffusion or count of equivalent paths. Where two fragments meet, a constant is per site, and is to be multiplied by both coverages. The adsorbate's atoms vibrate harmonically on a rigid slab, with imaginary modes and those under 50 cm⁻¹ raised to that, which understates the entropy of what is loosely bound.", "°C": [200, 300, 400], "forward": {"rev-vdW-DF2_zero_point_change_to_the_top_eV": -0.12, "rev-vdW-DF2_prefactor_over_the_top_at_300_°C_per_s": "8.6e+11", "log10_rate_constant_per_s": {"rev-vdW-DF2": [-11.4, -7.3, -4.4], "r²SCAN+rVV10": [-12.2, -7.9, -4.9], "optB88-vdW": [-12.2, -8.0, -5.0], "RPBE": [-17.2, -12.1, -8.4], "range": [5.8, 4.8, 4.0], "range_without_RPBE": [0.8, 0.7, 0.6]}}, "backward": {"rev-vdW-DF2_zero_point_change_to_the_top_eV": -0.05, "rev-vdW-DF2_prefactor_over_the_top_at_300_°C_per_s": "8.0e+12", "log10_rate_constant_per_s": {"rev-vdW-DF2": [-3.5, -0.6, 1.4], "r²SCAN+rVV10": [-4.4, -1.4, 0.8], "optB88-vdW": [-4.0, -1.0, 1.1], "RPBE": [-3.8, -0.8, 1.2], "range": [0.9, 0.8, 0.6], "range_without_RPBE": [0.9, 0.8, 0.6]}}}, "in_rev-vdW-DF2": {"apart": {"cyclo[CCHCHCHCHCH]*": "C to 1 Si", "CHCHCHCHCHC*": "C to 1 Mo and 2 Si; C to 1 Mo; C to 1 Si"}, "along_the_path": {"before": {"eV_against_the_top_on_the_structures_mesh": -0.9, "parting_C1–C10_Å": 1.47, "bonded": "C to 1 Mo and 1 Si; C to 1 Mo; C to 1 Si"}, "top": {"eV_against_the_top_on_the_structures_mesh": 0.0, "parting_C1–C10_Å": 2.06, "bonded": "C to 1 Mo and 2 Si; C to 1 Mo; C to 1 Si"}, "after": {"eV_against_the_top_on_the_structures_mesh": -1.08, "parting_C1–C10_Å": 3.03, "bonded": "C to 1 Mo and 2 Si; C to 1 Mo; C to 1 Si"}}, "at_the_top": {"bonds_to_the_slab_Å": {"C1–Si(s)": [1.85, 2.06], "C1–Mo(s)": [2.33], "C2–Mo(s)": [2.54], "C10–Si(s)": [1.88]}, "own_bonds_Å": {"C1–C2": 1.43, "C2–C4": 1.43, "C4–C6": 1.38, "C6–C8": 1.4, "C8–C10": 1.39}, "bader_charge_e": -1.83, "bader_charges_e": {"C1": -1.22, "C2": -0.1, "C4": -0.03, "C6": -0.01, "C8": -0.01, "C10": -0.62}, "work_function_eV": {"clean": 4.58, "with_it": 4.1}, "d_band_centre_of_the_bonded_atoms_when_clean_eV": -0.28, "largest_move_of_a_slab_atom_Å": 0.71, "wavenumbers_cm-1": "338i 84 93 139 231 272 361 437 501 512 595 645 685 781 835 874 885 933 971 1033 1127 1163 1202 1251 1358 1383 1481 1508 2974 3021 3041 3047 3078", "structure_Å": "C1 0.00 0.00 0.71; C2 -1.14 -0.56 1.36; H3 -1.21 -1.65 1.35; C4 -1.93 0.08 2.38; H5 -2.87 -0.41 2.65; C6 -1.47 1.09 3.20; H7 -2.06 1.33 4.09; C8 -0.17 1.62 3.07; H9 0.33 1.99 3.97; C10 0.55 1.59 1.89; H11 1.64 1.69 1.95; Mo(s) -1.47 0.01 -1.10; Si(s) 1.17 -0.92 -0.40; Si(s) -0.02 1.98 0.14"}}, "doubts": ["Some of these results are doubtful; see the notes after them."], "notes_on_the_results": {"doubts": ["The top moves distant atoms of the slab by up to 0.45 Å, so its energy may include a change of the face itself."]}, "run_times": ["a search for a fragment's poses with the learned potential PET-MAD (95 atoms): 1,182 s on 16 vCPUs (AMD EPYC).", "a search for a step's saddles with the learned potential PET-MAD (95 atoms): 1,018 s on 16 vCPUs (AMD EPYC).", "rev-vdW-DF2 search for a saddle and its ends in our DFT code, with the learned potential PET-MAD choosing the steps (95 atoms): 1,112 s on 16 vCPUs (AMD EPYC).", "rev-vdW-DF2 relaxation of a slab in our DFT code (84 atoms): 23 s on 16 vCPUs (AMD EPYC).", "rev-vdW-DF2 single point on a slab in our DFT code, with a search for lower electronic states, 3 runs (84 to 95 atoms): 18 to 459 s each on 16 vCPUs (AMD EPYC).", "r²SCAN+rVV10 single point on a slab in our DFT code, with a search for lower electronic states, 2 runs (84 to 95 atoms): 123 to 174 s each on 16 vCPUs (AMD EPYC).", "optB88-vdW single point on a slab in our DFT code, with a search for lower electronic states, 2 runs (84 to 95 atoms): 34 to 61 s each on 16 vCPUs (AMD EPYC).", "RPBE single point on a slab in our DFT code, with a search for lower electronic states, 2 runs (84 to 95 atoms): 23 to 49 s each on 16 vCPUs (AMD EPYC).", "searches for saddles and their ends with a learned potential, and not DFT (95 atoms): 19 s on one shared H100.", "rev-vdW-DF2 force constants of an adsorbate by finite differences in our DFT code, 2 runs (95 atoms): 621 to 765 s each on 16 vCPUs (AMD EPYC)."]}